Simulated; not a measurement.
{"formula": "Cu11P3", "space_group": "Amm2", "property": "relaxed structure and formation energy", "method": {"name": "r²SCAN", "program": "dft", "known_error": "On compounds other than oxides and halides in our tests, it missed measured formation enthalpies by 0.06 eV per atom and volumes by 1.6% on average. Its competing phases and elements may have used any of our builds. Put on one zero, their energies agreed within 0.13 meV per atom in nine of ten, but about one magnetic run in fifty ended in another state."}, "notes": ["A learned potential took the relaxation's first steps, and DFT finished it. No distortion of lower symmetry was looked for, except any that an order of spins or orbitals brings, so the crystal may be unstable against one.", "The hull is built from a list of measured and predicted phases of these elements, in the same method. Most of those were relaxed by a learned potential and then loosely by DFT, which in a few left the potential's cell as it was.", "In our tests the cohesive energies of 22 transition metals missed by 0.4 eV per atom on average, and a compound carries its elements' errors in proportion.", "The states at the Fermi level are averaged over about 0.1 eV.", "A label such as Cu1 counts that element's sites, in the structure's order.", "The formation energy is relative to fcc Cu and black P (measured enthalpies usually start from red P or else from white P, which lies higher).", "Our list of phases has no other structure of this formula, so none was compared."], "structure": {"cell": {"a": 4.086, "b": 17.917, "c": 4.499}, "sites": [["Cu", "2a", 0, 0, 0], ["Cu", "4d", 0, 0.0713, 0.4916], ["Cu", "4d", 0, 0.2143, 0.4589], ["Cu", "4e", 0.5, 0.071, 0.7963], ["Cu", "4e", 0.5, 0.1435, 0.2853], ["Cu", "4e", 0.5, 0.2117, 0.7973], ["P", "2b", 0.5, 0, 0.3294], ["P", "4d", 0, 0.1457, 0.9549]], "relaxed_in": "r²SCAN", "before_relaxation": {"source": "a guess, made by putting other elements into another crystal's structure, and relaxing or resizing it with learned potentials", "space_group": "Amm2", "cell": {"a": 4.07, "b": 17.968, "c": 4.51}, "sites": [["Cu", "2a", 0, 0, 0], ["Cu", "4d", 0, 0.071, 0.4822], ["Cu", "4d", 0, 0.2137, 0.4314], ["Cu", "4e", 0.5, 0.0709, 0.7936], ["Cu", "4e", 0.5, 0.1424, 0.2697], ["Cu", "4e", 0.5, 0.2122, 0.7738], ["P", "2b", 0.5, 0, 0.3258], ["P", "4d", 0, 0.1478, 0.9345]]}}, "values": {"formation_energy_eV_per_atom": 0.015, "energy_above_hull_meV_per_atom": 94, "cohesive_energy_eV_per_atom": 3.77, "band_gap_eV": 0.0, "states_at_fermi_level_per_eV_per_atom": 0.16, "unenhanced_sommerfeld_coefficient_mJ_per_K2_per_mol_of_atoms": 0.37, "density_g_per_cm3": 7.98, "volume_Å3_per_atom": 11.76, "magnetic_order": "none", "dimensions_of_bonding": 3, "is_polar": true, "nearest_neighbours_Å": {"Cu–Cu": 2.46, "Cu–P": 2.46}, "neighbours": {"Cu1 and Cu4": "4 P at 2.46 to 2.72 Å and 8 Cu at 2.46 to 2.64 Å", "Cu2": "8 Cu at 2.46 to 2.62 Å and 4 P (1 at 2.47, 2 at 2.52 and 1 at 2.76 Å)", "Cu3 and Cu5": "3 P at 2.51 to 2.58 Å and 9 Cu at 2.51 to 2.64 Å", "Cu6": "2 P at 2.46 Å and 10 Cu at 2.51 to 2.63 Å", "P1 and P2": "12 Cu at 2.46 to 2.76 Å [PCu₁₂ anticuboctahedron]"}, "lowest_mixture_of_other_formulas": [{"formula": "Cu2P", "space_group": "Fm-3m", "share_of_atoms": 0.643, "formation_energy_eV_per_atom": -0.123, "structure_is_from": "Alexandria"}, {"formula": "Cu", "share_of_atoms": 0.357}], "energy_above_that_mixture_meV_per_atom": 94}, "notes_on_the_results": {"notes": ["Through its 2 to 4 P, each Cu shares faces with 0 to 2 Cu, edges with 2 to 8 Cu, and corners with 18 to 27 Cu (Cu–P–Cu 59 to 180°).", "The relaxed crystal is itself among the listed phases, one built by analogy with a form of Cu₁₁Sb₃.", "No lower state came from starting with parallel spins."]}, "run_times": {"relaxation_and_ground_state": ["The learned potential PET-MAD, first guess at the structure, which DFT may not use (14 atoms): 17 s on 4 vCPUs (AMD EPYC).", "r²SCAN single point, 4 runs (14 atoms): from 29 s (192 k-points, light settings) to 54 s (192 k-points, spin-polarised, light settings) on 4 vCPUs (Intel Xeon), summing to 2.9 min.", "r²SCAN single point (14 atoms, 512 k-points): 28 s on 16 vCPUs (Intel Xeon).", "r²SCAN relaxation, 2 runs (14 atoms): 14 s (280 k-points, 5 steps) and 38 s (512 k-points, 4 steps) on 16 vCPUs.", "r²SCAN single point with band energies (14 atoms, 270 k-points, bands at 238 k-points): 36 s on 16 vCPUs (Intel Xeon).", "Together these used 44 vCPU-minutes."]}}